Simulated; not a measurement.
{"formula": "LaZrIr", "space_group": "P4/nmm", "property": "optical response and colour of a metal", "method": {"name": "r²SCAN", "program": "dft", "known_error": "In our tests on 21 metals, its reflectance near 633 nm missed the measured one by 4 percentage points in the median, but by 19 to 28 in copper, TiN and AuAl₂, and in an earlier test by 38 in VN."}, "notes": ["The spectrum is that of independent particles, without local fields or spin–orbit coupling. The free electrons' damping isn't calculated, but taken as 0.1 eV. The transitions between bands are smeared by 0.1 eV, and their lifetimes, which would smooth peaks and dips, are left out.", "A reflectance is a flat surface's at normal incidence, and the colour is that of its mirror reflection in daylight. They and ε are means over polarisations. The film is free-standing and has that mean ε, and the sunlight is AM1.5G. The sphere is far smaller than the wavelength, and a value for a range is a mean over photon energy. The dip is the lowest clear local minimum from 390 to 750 nm, and its place is only rough.", "r²SCAN misplaces the f levels of La, so the transitions from or to them are unreliable.", "The lowest plasmon is taken as the first energy at which ε₁ rises through zero with an ε₂ under 2, or under 5 if that zero is sharp. The strongest peak of energy loss can lie far higher. Over 8 eV ε₁ often grazes zero, so the plasmon can be many eV wide, and another zero could have counted. Its energy hasn't been tested against measurement."], "structure": {"origin_choice": 2, "cell": {"a": 4.721, "c": 6.693}, "sites": [["La", "2c", 0.25, 0.25, 0.3776], ["Zr", "2a", 0.75, 0.25, 0], ["Ir", "2c", 0.25, 0.25, 0.8013]], "relaxed_in": "r²SCAN", "starting_structure": "a calculated one from the Open Quantum Materials Database"}, "values": {"unscreened_plasma_energy_of_free_electrons_eV": 4.53, "least_unscreened_plasma_energy_over_polarisations_eV": 4.32, "polarisation_of_plasmon_and_onset": "along c", "lowest_plasmon_eV": 12.32, "interband_onset_eV": null, "reflectance_percent": {"450 nm": 45, "550 nm": 43, "633 nm": 51, "650 nm": 51}, "permittivity_at_633_nm": {"ε1": 0.15, "ε2": 15}, "dip_in_reflectance": {"wavelength_nm": 520, "reflectance_percent": 42}, "interband_ε2": {"0.5 eV": 41, "0.75 eV": 21, "1 eV": 14, "1.25 eV": 16, "1.5 eV": 21, "2 eV": 14, "3 eV": 17, "5 eV": 11}, "colour_CIELAB": {"L*": 73, "a*": 6, "b*": 0, "C*": 6}, "sunlight_absorbed_by_an_opaque_piece_percent": 47, "daylight_through_a_10_nm_film_percent": 32, "width_of_hyperbolic_range_eV": 0.0, "absorption_of_a_small_sphere_in_water_um2_per_um3": {"400 to 700 nm": 14, "700 to 1350 nm": 6.7}, "mean_interband_ε2_from_800_to_2500_nm": 20}, "ground_state": {"method": "r²SCAN", "program": "dft", "energy_above_hull_meV_per_atom": 0, "magnetic_order": "none"}, "notes_on_the_results": {"notes": ["The free electrons' plasma energy is 4.53 eV (4.3 across c and 4.9 along c). The plasmon is given for light polarised along c, where the crystal conducts best. That polarisation's ε₁ first rises through zero at 1.26 eV, but with an ε₂ of 24 that is too damped to count as a plasmon. The lowest zero that is sharp, or has little loss, is the plasmon at 12.32 eV.", "Up to 8 eV, the mean ε₂ of the transitions between bands has local peaks of 21 at 1.5 eV, 17 at 3.0 eV and 17 at 4.1 eV. For light polarised along c, the ε₂ of the transitions between bands is already over 1 at 0.3 eV, the lowest energy that is looked at, so no onset is given. A clear window, in which it stays under 1 just above the plasmon, is looked for only where the plasmon lies under 5 eV.", "At 633 nm, by axis, ε is 4.4 + 15i across c and −8.3 + 16i along c. Depending on the polarisation, it reflects 45% across c and 62% along c, a contrast of 18 points by the unrounded values.", "The absorption of a small sphere of it in water has no strong, clear peak between 0.5 and 5 eV, but rises to 50 μm² per μm³ by 5 eV. The sphere's plasmon needs ε₁ near −3.5 and a small ε₂.", "From 1.38 eV to 2.25 eV, ε₁ is negative for one polarisation and positive for another, and that is the widest of several such stretches. But to count as hyperbolic it has to be larger in size than ε₂ in both, and no such range is 0.05 eV wide. Within that stretch it comes nearest at 2.12 eV, where ε is 5.5 + 14i across c and −4.5 + 11i along c."]}, "run_times": {"this_property": ["r²SCAN single point with independent-particle optics (6 atoms, 392 k-points, 196-point k-mesh for the optics, 128 bands, k·p interpolation between the k-points): 56 s on 4 vCPUs (AMD EPYC)."]}}